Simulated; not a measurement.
{"formula": "MgCo4Ga11", "space_group": "P2/m", "property": "plasma frequency and Fermi velocity", "method": {"name": "r²SCAN", "program": "The DFT code and BoltzTraP2 26.3.1", "known_error": "In our tests on 28 metals, its plasma frequencies missed the measured ones by 13% in the median and were mostly too high, most of all in the magnets Fe and FeSn, at 1.7 and 2.6 times the measured."}, "notes": ["BoltzTraP2 interpolated the bands from 252 irreducible k-points. The sums over the Fermi surface are at 300 K, without spin–orbit coupling. The plasma frequency is Drude's, unscreened. All electrons are taken to have one mean free path λ, which isn't calculated. Correlations that make electrons heavier are left out.", "The remaining notes are on the crystal's structure and ground state.", "r²SCAN puts the magnetic metals Cr, Fe and Co too low in energy beside many of their compounds, so one that has been made can seem unstable, most of all where that element is among its competing phases."], "values": {"plasma_frequency_eV": 2.23, "rms_fermi_velocity_1e5_m_per_s": 3.13, "resistivity_times_mean_free_path_1e-16_ohm_m2": 32.8, "lowest_plasma_frequency_eV": 1.41, "highest_plasma_frequency_eV": 3.16, "resistivity_times_mean_free_path_along_best_axis_1e-16_ohm_m2": 17.2, "resistivity_times_mean_free_path_along_worst_axis_1e-16_ohm_m2": 74.4}, "structure": {"cell": {"a": 6.199, "b": 6.222, "c": 6.393, "beta": 91.45}, "sites": [["Mg", "1a", 0, 0, 0], ["Co", "2m", 0.1614, 0, 0.6429], ["Co", "2n", 0.3451, 0.5, 0.1555], ["Ga", "1b", 0, 0.5, 0], ["Ga", "1g", 0.5, 0, 0.5], ["Ga", "1h", 0.5, 0.5, 0.5], ["Ga", "4o", 0.1453, 0.244, 0.3469], ["Ga", "4o", 0.3484, 0.2559, 0.8464]], "relaxed_in": "r²SCAN", "starting_structure": "a guess, made by putting other elements into another crystal's structure, and relaxing or resizing it with learned potentials"}, "ground_state": {"method": "r²SCAN", "program": "dft", "energy_above_hull_meV_per_atom": 8, "magnetic_order": "none"}, "notes_on_the_results": {"notes": ["The plasma frequency is 3.16 eV along b, 1.73 at 8° from the normal to the bc plane and 1.41 at 8° from c, with a root mean square of 2.23. On their own k-mesh, these sums have 0.30 states per eV and atom at the Fermi level.", "The resistivity times λ is 17.2 × 10⁻¹⁶ Ω m² along b, 50.4 at 6° from the normal to the bc plane and 74.4 at 6° from c, with a harmonic mean of 32.8."]}, "run_times": {"this_property": ["r²SCAN single point with band energies, 3 runs (16 atoms, 200 k-points): from 25 s (bands at 252 k-points) to 38 s (bands at 102 k-points) on 16 vCPUs, summing to 90 s.", "BoltzTraP2, band interpolation and Boltzmann transport, 2 runs (16 atoms): 2 s (6 bands, 102 irreducible k-points) and 3 s (7 bands, 252 irreducible k-points) on 4 vCPUs (Intel Xeon).", "Together these used 24 vCPU-minutes."]}}